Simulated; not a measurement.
{"material": "Cu(001) on HfN(001) (rock salt structure)", "family": "metal films on conducting carbides and nitrides", "design": {"metal": "Cu(001)", "substrate": "HfN(001)"}, "interface": "Cu(001) on HfN(001) (rock salt structure)", "metal_structure": "fcc", "model": "A clean film on a clean face, at 0 K. It is strained to a common cell with at least six of its atoms to a layer, and never to a smaller one or a multiple of that, even where the two lattices match, so it usually meets the face at many different sites. The work of adhesion is the work to part them, or twice the metal's surface energy if that is less. The contact angle follows from it by the Young–Dupré equation.", "method": "r²SCAN+rVV10 with PAW at 450 eV, in the DFT code. The learned potential PET-MAD searched for the face's reconstruction and the film's placing, and DFT relaxed the lowest that it found, with the ceramic's lower half held and the film's outer layers rigid. There is no dipole correction. Each material's crystal and surface energy, and an insulator's band edges, were calculated once beforehand, and aren't among this design's timed runs.", "check_against_measurements": {"summary": "The work of adhesion was compared with published wetting, mostly read at second hand (Samsonov 1980, Xiao 1996, Nicholas 1998, Frage 2002, and others). Nearly all is of liquid drops, whose works were divided by 0.78, the median ratio of the liquids' measured tensions to the calculated surface energies. Only six pairs on these crystals were scored, too few for a verdict. Changes between Ag, Cu, Co and Ni on TiN were 0.89 J/m² off, against 1.68 for predicting none. The one change of substrate was 2.7 J/m² off, against a single doubtful angle for Co on ZrN, so the least change is supported only for a change of metal. On TiN and TiC, Ag, Cu, Co and Sn came out 0.5 to 1.2 J/m² too high. Pairs that reacted in the laboratory or were disputed were left out, though some are allowed here, such as Co on TiC. The angle was not scored, and the height is unchecked. Those six are all on the rock salt structure. Two that were found later, Cu on Mo₂C and Ag on Ti₂SnC, were missed by 0.1 and 0.2 J/m². The second was calculated to wet fully, so its value is just twice silver's surface energy. The other structures are unchecked, as are films of Sb, Bi and compounds.", "properties": {"work of adhesion": {"bar": "missed, with an error in a change of 1.30 J/m² where at most 0.45 was allowed, on 4 independent changes where 8 were needed", "least_change_taken_as_resolved": "1.5 J/m²"}}}, "work_of_adhesion_J_per_m2": 2.66, "work_to_part_J_per_m2": 2.66, "work_to_part_before_sides_relax_J_per_m2": 3.48, "work_to_part_by_PET_MAD_J_per_m2": 1.77, "given_back_as_sides_relax_J_per_m2": {"film": 0.26, "ceramic": 0.56}, "contact_angle_degrees": 71, "metal_surface_energy_J_per_m2": 2.02, "ceramic_surface_energy_mean_of_both_faces_J_per_m2": 2.04, "first_layer_above_highest_ceramic_atom_angstrom": 2.34, "first_layer_to_nearest_ceramic_atom": {"Cu–N": {"least_angstrom": 2.41, "mean_angstrom": 2.87, "film_atoms": 8, "film_atoms_near_the_least": 4, "near_means_within_angstrom": 0.35}, "Cu–Hf": {"least_angstrom": 2.62, "mean_angstrom": 2.75, "film_atoms": 8, "film_atoms_near_the_least": 8, "near_means_within_angstrom": 0.35}}, "in_the_top_angstrom_of_a_cell_of_the_bare_face": "1 N and 1 Hf", "area_angstrom2": 51.0, "film_principal_strains": [0.0024, 0.0024], "angle_as_laid_between_film_shortest_in_plane_bond_and_face_shortest_repeat_degrees": 18.4, "k_mesh": [4, 4, 1], "structure_relaxed_by_PET_MAD": {"cell_angstrom": [[3.193, 6.385, 0.0], [-6.385, 3.193, 0.0], [0.0, 0.0, 25.773]], "elements": ["N", "N", "N", "N", "N", "Hf", "Hf", "Hf", "Hf", "Hf", "N", "N", "N", "N", "N", "Hf", "Hf", "Hf", "Hf", "Hf", "N", "N", "N", "N", "N", "Hf", "Hf", "Hf", "Hf", "Hf", "N", "N", "N", "N", "N", "Hf", "Hf", "Hf", "Hf", "Hf", "Cu", "Cu", "Cu", "Cu", "Cu", "Cu", "Cu", "Cu", "Cu", "Cu", "Cu", "Cu", "Cu", "Cu", "Cu", "Cu", "Cu", "Cu", "Cu", "Cu", "Cu", "Cu", "Cu", "Cu", "Cu", "Cu", "Cu", "Cu", "Cu", "Cu", "Cu", "Cu"], "positions_angstrom": [[-1.596, 4.788, 5.5], [-1.596, 7.981, 5.5], [-4.789, 4.788, 5.5], [1.596, 4.788, 5.5], [-1.596, 1.596, 5.5], [-3.192, 3.192, 5.663], [-3.192, 6.385, 5.663], [-3.192, 9.578, 5.663], [0.0, 3.192, 5.663], [0.0, 6.385, 5.663], [-3.193, 3.193, 7.816], [-3.193, 6.385, 7.816], [0.0, 0.0, 7.816], [-0.0, 3.193, 7.816], [-0.0, 6.385, 7.816], [-1.596, 4.789, 7.816], [-1.596, 7.982, 7.816], [-4.789, 4.789, 7.816], [1.596, 4.789, 7.816], [-1.596, 1.596, 7.816], [-1.597, 4.79, 10.188], [-1.593, 7.986, 10.188], [-4.787, 4.79, 10.18], [1.599, 4.787, 10.188], [-1.59, 1.597, 10.188], [-3.188, 3.198, 10.065], [-3.198, 6.391, 10.065], [0.004, -0.005, 10.066], [-0.005, 3.188, 10.066], [-0.0, 6.386, 10.066], [-3.173, 3.202, 12.299], [-3.198, 6.403, 12.298], [3.205, 6.369, 12.301], [-0.013, 3.184, 12.299], [0.003, 6.384, 12.215], [-1.609, 4.824, 12.479], [-1.56, 7.994, 12.479], [-4.787, 4.788, 12.45], [1.564, 4.775, 12.48], [-1.582, 1.564, 12.478], [-0.934, 4.896, 15.046], [0.066, 2.687, 14.634], [-3.696, 6.309, 14.642], [-3.257, 3.69, 14.636], [-2.255, 1.476, 15.045], [1.484, 5.441, 15.048], [-5.893, 3.256, 14.624], [-1.484, 7.315, 15.045], [0.003, 6.376, 16.79], [0.802, 3.898, 16.711], [-3.187, 7.974, 16.676], [-2.471, 5.58, 16.713], [-1.59, 3.184, 16.676], [-0.716, 0.785, 16.712], [-4.786, 4.773, 16.434], [-3.979, 2.461, 16.713], [-0.793, 4.779, 18.493], [0.005, 2.384, 18.493], [-3.986, 6.375, 18.493], [-3.187, 3.981, 18.493], [-2.389, 1.586, 18.493], [1.602, 5.577, 18.493], [-5.582, 3.183, 18.493], [-1.591, 7.174, 18.493], [0.005, 6.375, 20.273], [0.803, 3.981, 20.273], [-3.187, 7.972, 20.273], [-2.389, 5.577, 20.273], [-1.591, 3.183, 20.273], [-0.793, 0.788, 20.273], [-4.784, 4.779, 20.273], [-3.986, 2.385, 20.273]]}, "structure_relaxed_by_DFT": {"cell_angstrom": [[3.193, 6.385, 0.0], [-6.385, 3.193, 0.0], [0.0, 0.0, 25.773]], "elements": ["N", "N", "N", "N", "N", "Hf", "Hf", "Hf", "Hf", "Hf", "N", "N", "N", "N", "N", "Hf", "Hf", "Hf", "Hf", "Hf", "N", "N", "N", "N", "N", "Hf", "Hf", "Hf", "Hf", "Hf", "N", "N", "N", "N", "N", "Hf", "Hf", "Hf", "Hf", "Hf", "Cu", "Cu", "Cu", "Cu", "Cu", "Cu", "Cu", "Cu", "Cu", "Cu", "Cu", "Cu", "Cu", "Cu", "Cu", "Cu", "Cu", "Cu", "Cu", "Cu", "Cu", "Cu", "Cu", "Cu", "Cu", "Cu", "Cu", "Cu", "Cu", "Cu", "Cu", "Cu"], "positions_angstrom": [[-1.596, 4.788, 5.5], [-1.596, 7.981, 5.5], [-4.789, 4.788, 5.5], [1.596, 4.788, 5.5], [-1.596, 1.596, 5.5], [-3.192, 3.192, 5.663], [-3.192, 6.385, 5.663], [-3.192, 9.578, 5.663], [0.0, 3.192, 5.663], [0.0, 6.385, 5.663], [-3.193, 3.193, 7.816], [-3.193, 6.385, 7.816], [0.0, 0.0, 7.816], [0.0, 3.193, 7.816], [0.0, 6.385, 7.816], [-1.596, 4.789, 7.816], [-1.596, 7.982, 7.816], [-4.789, 4.789, 7.816], [1.596, 4.789, 7.816], [-1.596, 1.596, 7.816], [-1.597, 4.791, 10.171], [-1.593, 7.982, 10.171], [-4.788, 4.788, 10.169], [1.595, 4.787, 10.171], [-1.594, 1.594, 10.171], [-3.187, 3.195, 10.059], [-3.195, 6.39, 10.058], [0.004, -0.006, 10.059], [-0.004, 3.189, 10.059], [0.001, 6.384, 10.052], [-3.175, 3.203, 12.256], [-3.202, 6.401, 12.255], [3.205, 6.368, 12.257], [-0.015, 3.182, 12.256], [0.002, 6.385, 12.198], [-1.603, 4.813, 12.472], [-1.571, 7.989, 12.471], [-4.788, 4.789, 12.442], [1.574, 4.78, 12.472], [-1.587, 1.572, 12.472], [-0.941, 4.892, 15.009], [0.07, 2.678, 14.621], [-3.701, 6.311, 14.622], [-3.26, 3.691, 14.616], [-2.249, 1.478, 15.008], [1.486, 5.435, 15.01], [-5.882, 3.255, 14.614], [-1.485, 7.319, 15.007], [0.001, 6.377, 16.745], [0.795, 3.915, 16.674], [-3.19, 7.974, 16.634], [-2.461, 5.583, 16.672], [-1.595, 3.184, 16.634], [-0.729, 0.785, 16.672], [-4.788, 4.78, 16.404], [-3.985, 2.454, 16.671], [-0.796, 4.78, 18.428], [0.002, 2.386, 18.428], [-3.989, 6.377, 18.428], [-3.191, 3.982, 18.428], [-2.392, 1.588, 18.428], [1.598, 5.578, 18.428], [-5.585, 3.184, 18.428], [-1.594, 7.175, 18.428], [0.002, 6.377, 20.208], [0.8, 3.982, 20.208], [-3.191, 7.973, 20.208], [-2.392, 5.578, 20.208], [-1.594, 3.184, 20.208], [-0.796, 0.79, 20.208], [-4.787, 4.78, 20.208], [-3.989, 2.386, 20.208]]}, "run_times": ["search of a film's placings with PET-MAD (72 atoms): 39 s on 16 vCPUs (AMD EPYC).", "r²SCAN+rVV10 relaxation of a slab, 5 runs (32 to 72 atoms): 39 to 481 s each on 16 vCPUs (AMD EPYC, Intel Xeon)."]}